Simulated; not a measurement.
{"material": "amorphous Si₅₅Y₃₆Ca₉ oxide", "nominal_atomic_percent": {"Ca": 3.3, "O": 63.37, "Si": 20.15, "Y": 13.19}, "how_its_cells_were_made": "The learned potential PET-MAD-S 1.6 cooled 6 melts of about 99 atoms (starting temperature 3900 to 4200 K) at 86 to 93 K/ps, with its pressure corrected to DFT's, to 45% of their starting temperature, and then to 300 K in a few ps. VASP, in r²SCAN+rVV10 without spin, then relaxed each glass's atoms and volume at 0 K. Springs kept the hot anions from pairing. So fast a quench leaves more disorder than a real glass has, and the composition may really crystallise or unmix.", "cell": "Number 1 of 6. One cell's values scatter about the glass's.", "atoms_in_the_cell": {"Ca": 3, "O": 64, "Si": 20, "Y": 14}, "structure": {"method": "A learned potential's quench, last relaxed in r²SCAN+rVV10 by our DFT code.", "cubic_cell_side_angstrom": 11.041, "positions_angstrom": {"Ca": [[7.56, 4.63, 5.53], [1.79, 4.01, 4.91], [1.53, 9.67, 6.49]], "O": [[0.41, 1.44, 10.63], [3.39, 2.42, 1.08], [10.49, 8.62, 6.53], [3.05, 5.9, 4.8], [5.58, 9.05, 2.09], [1.62, 8.82, 4.14], [6.94, 4.99, 7.7], [9.85, 3.4, 10.65], [4.8, 4.2, 2.31], [9.94, 5.96, 0.38], [9.5, 8.01, 3.94], [6.64, 0.92, 10.83], [6.9, 7.12, 9.46], [3.92, 6.66, 1.64], [2.11, 8.08, 8.02], [1.55, 0.57, 7.7], [7.53, 8.66, 7.25], [8.54, 9.26, 9.67], [1.2, 6.66, 1.17], [1.63, 0.31, 4.57], [4.79, 0.71, 6.03], [6.5, 6.16, 1.49], [10.24, 0.23, 3.7], [2.24, 2.81, 6.73], [10.6, 8.51, 0.08], [9.05, 4.11, 2.13], [6.21, 0.38, 8.26], [5.1, 3.18, 8.46], [8.16, 10.05, 3.17], [5.41, 6.41, 3.79], [0.92, 6.64, 9.76], [8.81, 0.91, 8.53], [0.46, 2.61, 3.4], [7.37, 3.32, 9.69], [2.09, 10.56, 2.06], [3.36, 2.67, 3.83], [8.23, 5.88, 3.77], [3.87, 9.92, 4.0], [7.27, 2.52, 7.06], [9.32, 7.08, 8.38], [3.8, 9.83, 7.83], [5.7, 0.56, 3.14], [5.21, 4.45, 5.5], [6.98, 3.23, 1.2], [10.98, 1.75, 5.86], [9.36, 10.57, 0.9], [0.2, 2.85, 8.38], [2.81, 5.49, 8.48], [4.24, 0.96, 9.93], [1.31, 3.95, 10.72], [3.98, 7.57, 9.68], [8.01, 8.2, 0.92], [7.64, 0.14, 6.14], [0.54, 6.22, 7.19], [5.51, 9.63, 10.01], [0.04, 5.78, 3.7], [4.89, 5.02, 10.51], [6.29, 9.22, 4.55], [8.69, 1.55, 2.06], [2.46, 9.69, 10.17], [7.38, 2.97, 3.95], [9.48, 6.19, 5.87], [2.23, 4.53, 2.33], [4.93, 7.0, 6.39]], "Si": [[9.09, 9.09, 0.15], [9.1, 0.05, 2.48], [0.25, 2.94, 10.02], [1.64, 6.54, 8.3], [5.41, 10.05, 3.36], [6.68, 3.51, 8.24], [5.14, 5.79, 2.29], [7.96, 2.99, 2.47], [7.61, 0.96, 7.51], [8.0, 8.04, 8.67], [2.31, 10.18, 3.58], [0.93, 1.97, 7.2], [10.21, 7.1, 7.02], [0.07, 6.99, 0.06], [3.21, 8.89, 9.04], [4.63, 5.93, 5.21], [0.33, 1.3, 4.3], [5.68, 0.13, 9.83], [9.67, 6.43, 4.23], [3.35, 3.36, 2.4]], "Y": [[8.04, 4.96, 0.15], [2.83, 5.59, 10.88], [8.75, 1.47, 10.58], [2.04, 6.93, 3.16], [5.37, 2.14, 4.56], [5.62, 9.69, 6.56], [2.3, 0.48, 0.19], [5.63, 7.93, 0.19], [8.86, 9.64, 5.32], [5.05, 5.92, 8.38], [3.75, 1.39, 7.69], [7.38, 7.83, 2.99], [5.28, 2.88, 10.91], [0.07, 4.31, 1.72]]}}, "density": {"method": "The volume that VASP's r²SCAN+rVV10 gave after the learned potential's quench.", "known_error": "It was 4% from the measured density (root mean square) in 45 oxide glasses and dense films.", "g_per_cm3": 3.64}, "thermal_conductivity": {"method": "Calculated by the harmonic theory of Allen and Feldman, in r²SCAN+rVV10 without spin, by our plane-wave PAW DFT code. That relaxed the cell's atoms again at its volume, to 0.003 eV/Å, and found its force constants by perturbation theory, at 500 eV and Γ. They were interpolated to 4×4×4 wavevectors, with the long-ranged forces of the Born charges. A mode's diffusivity sums its couplings to the others by the heat flux, and we gave that sum's delta function a Gaussian's standard deviation of 1.3 meV, which is four spacings of the lower half of the modes. The modes have Bose–Einstein statistics, and the structure is frozen at every temperature. Anharmonicity, the long free paths of sound waves, any electrons' heat and a film's interfaces are left out.", "known_error": "It usually reads low, and it failed its check on films. For about 55 bulk oxide glasses at room temperature, it gave a median 0.8 of the measured value, and 0.65 to 1.1 for eight in ten. About a quarter of those were measured as diffusivities, which we multiplied by our own heat capacities. For 19 oxide and nitride films the median was 0.8 too, but that range was 0.5 to 1.6, and it predicted the changes between one laboratory's films no better than assuming none. In–Zn and In–Ga–Zn oxides read 0.45 to 0.75, and no oxide of Hf or Zr could be checked. Other temperatures are nearly unchecked, and the cold values can be much lower still, as Si₃N₄'s was at 100 K.", "at_300_k_w_per_m_k": 0.725, "along_x_y_and_z_at_300_k_w_per_m_k": [0.707, 0.7, 0.766], "by_temperature_w_per_m_k": {"100 K": 0.383, "150 K": 0.521, "200 K": 0.613, "250 K": 0.677, "300 K": 0.725, "400 K": 0.788, "500 K": 0.826, "600 K": 0.851}}, "dielectric_response": {"method": "Perturbation theory in r²SCAN+rVV10 by our DFT code, on a shifted 2×2×2 mesh, with the ions' part from the harmonic modes at Γ. One soft mode can dominate that part in a cell.", "known_error": "These weren't themselves checked against measurements. In 356 oxide cells both constants were a median 2% above those of a method in VASP, whose static constant erred by about 25% against measured oxides. That one was 1.6 to 1.8 times too high for five of nine films with much La or Zr, and only 0.4 to 0.6 of the four highest measured constants, those of Nb₂O₅, SrTa₂O₆, LaLuO₃ and a bismuth borate.", "electronic_dielectric_constant": 2.94, "static_dielectric_constant": 12.1, "mean_born_charges_e": {"Ca": 2.43, "O": -1.91, "Si": 3.2, "Y": 3.63}}, "run_times": ["r²SCAN+rVV10 relaxation, perturbation theory with a field and Allen–Feldman sums in our DFT code (101 atoms): 588 s on 16 vCPUs (AMD EPYC)."]}